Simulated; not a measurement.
{"material": "amorphous Zr₉₀Al₁₀ oxide", "nominal_atomic_percent": {"Al": 3.39, "O": 66.1, "Zr": 30.51}, "how_its_cells_were_made": "The learned potential PET-MAD-S 1.6 cooled 6 melts of about 100 atoms (starting temperature 3500 to 4000 K) at 81 to 260 K/ps, with its pressure corrected to DFT's, to 45% of their starting temperature, and then to 300 K in a few ps. VASP, in r²SCAN+rVV10 without spin, then relaxed each glass's atoms and volume at 0 K. Springs kept the hot anions from pairing. So fast a quench leaves more disorder than a real glass has, and the composition may really crystallise or unmix.", "cell": "Number 5 of 6. One cell's values scatter about the glass's.", "atoms_in_the_cell": {"Al": 4, "O": 68, "Zr": 31}, "structure": {"method": "A learned potential's quench, last relaxed in r²SCAN+rVV10 by our DFT code.", "cubic_cell_side_angstrom": 10.851, "positions_angstrom": {"Al": [[2.26, 0.07, 6.14], [8.77, 6.4, 9.75], [4.74, 6.99, 6.65], [3.86, 6.98, 4.04]], "O": [[9.47, 9.52, 5.16], [2.42, 6.97, 1.13], [4.9, 6.73, 2.43], [5.8, 0.94, 7.01], [10.55, 3.51, 6.18], [2.63, 0.18, 2.25], [7.88, 3.35, 7.71], [0.59, 3.46, 3.65], [7.11, 5.3, 9.66], [3.01, 5.31, 3.76], [4.11, 3.59, 9.02], [0.29, 9.49, 0.27], [7.99, 9.62, 2.22], [0.35, 1.83, 0.69], [2.57, 3.2, 0.67], [10.26, 7.13, 10.5], [6.78, 3.66, 0.9], [3.32, 7.59, 5.8], [10.76, 8.94, 2.89], [3.47, 0.15, 4.92], [9.47, 4.35, 0.37], [5.24, 9.92, 1.77], [2.98, 9.0, 10.6], [7.86, 3.62, 4.89], [10.15, 7.58, 6.58], [9.63, 5.21, 8.73], [1.03, 6.85, 4.62], [8.0, 1.04, 4.14], [2.76, 3.92, 6.02], [4.45, 5.76, 7.81], [1.05, 0.59, 9.13], [1.34, 9.53, 5.53], [5.71, 4.4, 3.47], [1.12, 1.32, 6.18], [1.76, 5.51, 9.78], [6.26, 2.63, 9.47], [5.23, 7.26, 10.79], [0.85, 4.75, 1.45], [9.13, 2.85, 2.76], [4.56, 4.76, 0.62], [5.55, 3.54, 6.32], [5.86, 1.5, 1.73], [7.31, 5.73, 6.63], [9.71, 10.71, 8.31], [6.1, 9.9, 9.94], [7.24, 9.65, 6.4], [5.29, 6.47, 5.06], [7.85, 7.61, 4.26], [3.88, 1.0, 10.41], [7.79, 5.21, 2.58], [1.24, 5.74, 6.99], [3.32, 10.48, 7.48], [5.68, 10.02, 4.38], [5.66, 1.96, 4.32], [9.14, 1.43, 6.31], [1.28, 3.18, 8.57], [9.9, 2.41, 9.43], [7.81, 7.16, 0.33], [9.63, 5.51, 4.76], [9.84, 6.77, 2.4], [0.43, 0.79, 3.53], [3.16, 8.47, 3.24], [8.23, 7.79, 8.59], [1.6, 8.38, 8.48], [8.26, 1.37, 0.22], [3.42, 2.51, 3.16], [8.64, 9.77, 10.67], [5.32, 8.35, 7.6]], "Zr": [[9.97, 2.03, 4.5], [10.75, 1.76, 7.63], [4.57, 0.51, 3.15], [9.96, 7.57, 4.35], [9.12, 4.88, 6.88], [8.12, 3.21, 10.07], [1.16, 4.84, 5.11], [7.7, 9.79, 4.23], [7.08, 2.89, 2.87], [6.98, 10.68, 0.72], [8.99, 9.2, 7.2], [4.31, 3.58, 4.67], [1.36, 7.55, 10.29], [1.4, 7.73, 6.61], [6.36, 8.1, 9.38], [10.12, 0.33, 10.35], [9.53, 8.44, 1.14], [5.15, 10.14, 6.38], [4.74, 2.76, 10.83], [2.88, 5.11, 1.64], [4.1, 8.33, 1.32], [9.87, 4.77, 2.37], [6.35, 5.74, 1.07], [7.13, 5.69, 4.54], [2.61, 4.59, 8.11], [5.92, 4.28, 8.15], [1.54, 9.79, 3.5], [7.15, 2.05, 6.03], [0.54, 3.69, 10.45], [2.78, 10.6, 9.43], [1.61, 2.0, 2.26]]}}, "density": {"method": "The volume that VASP's r²SCAN+rVV10 gave after the learned potential's quench.", "known_error": "It was 4% from the measured density (root mean square) in 45 oxide glasses and dense films.", "g_per_cm3": 5.23}, "thermal_conductivity": {"method": "Calculated by the harmonic theory of Allen and Feldman, in r²SCAN+rVV10 without spin, by our plane-wave PAW DFT code. That relaxed the cell's atoms again at its volume, to 0.003 eV/Å, and found its force constants by perturbation theory, at 500 eV and Γ. They were interpolated to 4×4×4 wavevectors, with the long-ranged forces of the Born charges. A mode's diffusivity sums its couplings to the others by the heat flux, and we gave that sum's delta function a Gaussian's standard deviation of 1.1 meV, which is four spacings of the lower half of the modes. The modes have Bose–Einstein statistics, and the structure is frozen at every temperature. Anharmonicity, the long free paths of sound waves, any electrons' heat and a film's interfaces are left out.", "known_error": "It usually reads low, and it failed its check on films. For about 55 bulk oxide glasses at room temperature, it gave a median 0.8 of the measured value, and 0.65 to 1.1 for eight in ten. About a quarter of those were measured as diffusivities, which we multiplied by our own heat capacities. For 19 oxide and nitride films the median was 0.8 too, but that range was 0.5 to 1.6, and it predicted the changes between one laboratory's films no better than assuming none. In–Zn and In–Ga–Zn oxides read 0.45 to 0.75, and no oxide of Hf or Zr could be checked. Other temperatures are nearly unchecked, and the cold values can be much lower still, as Si₃N₄'s was at 100 K.", "at_300_k_w_per_m_k": 1.03, "along_x_y_and_z_at_300_k_w_per_m_k": [1.09, 0.982, 1.02], "by_temperature_w_per_m_k": {"100 K": 0.494, "150 K": 0.703, "200 K": 0.853, "250 K": 0.958, "300 K": 1.03, "400 K": 1.12, "500 K": 1.18, "600 K": 1.21}}, "dielectric_response": {"method": "Perturbation theory in r²SCAN+rVV10 by our DFT code, on a shifted 2×2×2 mesh, with the ions' part from the harmonic modes at Γ. One soft mode can dominate that part in a cell.", "known_error": "These weren't themselves checked against measurements. In 356 oxide cells both constants were a median 2% above those of a method in VASP, whose static constant erred by about 25% against measured oxides. That one was 1.6 to 1.8 times too high for five of nine films with much La or Zr, and only 0.4 to 0.6 of the four highest measured constants, those of Nb₂O₅, SrTa₂O₆, LaLuO₃ and a bismuth borate.", "electronic_dielectric_constant": 4.49, "static_dielectric_constant": 22.8, "mean_born_charges_e": {"Al": 3.07, "O": -2.5, "Zr": 5.09}}, "notes_on_the_results": {"remarks": ["2 of the 6 melts showed Bragg peaks at first, and ended amorphous only when cooled again, faster."]}, "run_times": ["r²SCAN+rVV10 relaxation, perturbation theory with a field and Allen–Feldman sums in our DFT code (103 atoms): 434 s on 16 vCPUs (AMD EPYC)."]}